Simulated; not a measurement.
{"formula": "SiC", "space_group": "R3m", "property": "refractive index and optical absorption", "method": {"name": "r²SCAN by independent particles, moved to HSE06's gap, without excitons, local fields, phonons or spin–orbit coupling", "program": "dft", "known_error": "In our tests on 54 crystals with direct gaps over 1.2 eV, it missed the refractive index measured below the gap by 3% on average, while Abbe numbers were about a quarter too high, and absorption near the edge was often only half the measured."}, "notes": ["The onsets share the error of HSE06's gap. In our tests on 150 semiconductors to which it gave 1 to 4 eV, HSE06 missed the measured gap by 0.3 eV on average, and was up to about 1 eV too narrow in ionic ones.", "Coordinates of k are in the reciprocal axes of the conventional cell.", "The remaining notes are on the crystal's structure and ground state.", "The gap in r²SCAN is typically 20 to 30% too narrow, by our tests."], "caution": "The crystal's structure or ground state is in some doubt; see the notes after the results.", "structure": {"cell": {"a": 3.079, "c": 60.41}, "sites": [["Si", "3a", 0, 0, 0], ["Si", "3a", 0, 0, 0.0834], ["Si", "3a", 0, 0, 0.2083], ["Si", "3a", 0, 0, 0.2917], ["Si", "3a", 0, 0, 0.4584], ["Si", "3a", 0, 0, 0.5833], ["Si", "3a", 0, 0, 0.7084], ["Si", "3a", 0, 0, 0.8333], ["C", "3a", 0, 0, 0.0312], ["C", "3a", 0, 0, 0.1146], ["C", "3a", 0, 0, 0.2395], ["C", "3a", 0, 0, 0.3229], ["C", "3a", 0, 0, 0.4896], ["C", "3a", 0, 0, 0.6147], ["C", "3a", 0, 0, 0.7397], ["C", "3a", 0, 0, 0.8646]], "relaxed_in": "r²SCAN", "starting_structure": "a measured one from the Crystallography Open Database"}, "values": {"refractive_index_at_long_wavelengths": 2.5, "electronic_permittivity": 6.23, "refractive_index_at_589_nm": 2.57, "refractive_index_at_589_nm_by_polarisation": {"across c": 2.56, "along c": 2.59}, "birefringence_at_long_wavelengths": 0.026, "birefringence_at_589_nm": 0.033, "abbe_number": 31, "onset_of_direct_absorption_at_1_per_μm_eV": 4.44, "onset_above_band_gap_eV": 1.84, "onset_of_direct_absorption_at_10_per_μm_eV": 5.71, "direct_absorption_at_589_nm_per_μm": 0, "efficiency_of_an_ideal_solar_cell_0.5_μm_thick_by_direct_absorption_percent": 0.0}, "measured": ["The measured birefringence is 0.0369, for yellow light, by interference fringes in a prism, on a nitrogen-doped crystal (Golightly, The Canadian Mineralogist, 1969).", "Measured on SiC (3C, F-43m): electronic permittivity 6.52 (index squared extrapolated to zero photon energy, refractive index extrapolation).", "Measured on SiC (α): electronic permittivity 6.7 (from n squared).", "Measured on SiC (phase not stated): refractive index 2.654.", "Measured on SiC (hexagonal, P63mc): refractive index 2.647 (single crystal, at 590 nm, in the basal plane).", "Measured on SiC (6H, P63mc): refractive index 2.68 (at 620 nm, along c, 293 K).", "Measured on SiC (wurtzite, P63mc): refractive index 2.648 (at 589.5 nm).", "Measured on SiC (moissanite, hexagonal, Z = 6, P63mc): refractive index 2.654 (at 589 nm, in the basal plane).", "Measured on SiC (4H, P63mc): refractive index 2.712 (along c).", "Measured on SiC (hexagonal (moissanite), P63mc): refractive index 2.65 (single crystal).", "Measured on SiC (moissanite, hexagonal, P63mc): refractive index 2.65 (single crystal, at 589 nm, in the basal plane)."], "ground_state": {"method": "r²SCAN", "program": "dft", "energy_above_hull_meV_per_atom": 0, "magnetic_order": "none"}, "notes_on_the_results": {"notes": ["Every transition is moved up by 0.57 eV, which makes the least direct gap 3.81 eV, as in HSE06. The band gap in HSE06 is 2.61 eV, and without phonons nothing is absorbed between the two.", "The transition across r²SCAN's least direct gap, at the zone-boundary point k = (0, 0.5, 1), is forbidden or nearly so: its Kane energy 2|p|²/m is under 0.01 eV. The first transition at that point whose mean Kane energy is 1 eV or more lies 1.64 eV higher.", "Direct absorption that is under 1 per μm, but can still matter in a thick piece, begins at the least direct gap of 3.81 eV.", "Some polarisation reaches 1 per μm at 4.34 eV, and at 4.52 eV all of them do, a spread of 0.18 eV. By axis, it is first reached at 4.52 eV across c and 4.34 eV along c.", "Up to 11 eV, the mean ε₂, smoothed, has peaks of 19 at 8.1 eV and 14 at 9.4 eV.", "Sunlight (AM1.5G) offers 5.0 mA/cm² above the band gap of 2.61 eV, of which a film 500 nm thick on a mirror, with no reflection at its front, absorbs 0.0 by direct transitions. With only the radiative loss of a perfect absorber with that gap, a film's efficiency would be 0.0%. With so indirect a gap a real film also absorbs with a phonon's help, as silicon does, and could be far more efficient.", "The remaining notes are on the crystal's structure and ground state.", "One structure of this formula that might lie lower, SiC (a second form in space group R3m, with 98 atoms in its primitive cell), went uncalculated, so the energy above the hull may be too low."]}, "run_times": {"this_property": ["HSE06 single point with band energies (16 atoms, 64 k-points, bands at 2 k-points): 15 s on 16 vCPUs (AMD EPYC).", "r²SCAN single point with independent-particle optics, 2 runs (16 atoms, 121 k-points): 13 s (1 k-point for the optics, 24 empty bands) and 2.0 min (41 empty bands) on 4 vCPUs (AMD EPYC).", "Together these used 13 vCPU-minutes."]}}